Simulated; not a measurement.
{"material": "Mg", "structure_type": "space group Im-3m", "space_group": "Im-3m (229)", "method": "Plane-wave PAW DFT, on a perfect, fully ordered crystal. r²SCAN, PBEsol and RPBE each relaxed it at 0 K within its space group, and searched its primitive cell for a lower electronic or magnetic state. Each keeps its own lattice. The main method is r²SCAN, whose lattice and moments any further method takes, with no such search. Spin–orbit coupling is left out unless it's named. The linearised Boltzmann equation was solved with harmonic phonons and their couplings from density-functional perturbation theory. It leaves out thermal expansion, anharmonicity, defects, and scattering by other electrons or by spins. A mean resistivity is that of the mean conductivity. A mean free path is the Fermi surface's ρλ over the resistivity, unless it's weighted by the current.", "lab_check": "This method passed its lab check on elemental metals. At room temperature the main method differed from the measured phonon-limited resistivities of 7 nonmagnetic cubic metals by 8% on average (6 too low), and gave no value for one hexagonal one. In the one magnet, whose scattering by spins it leaves out, it was 55% too low. It differed from less certain values for Ru by 13% on average (all too low).", "conventional_cell_by_method": {"r²SCAN": {"a_A": 3.5573}, "PBEsol": {"a_A": 3.5559}, "RPBE": {"a_A": 3.617}}, "primitive_cell_in_r²SCAN": {"vectors_A": [[-1.7787, 1.7787, 1.7787], [1.7787, -1.7787, 1.7787], [1.7787, 1.7787, -1.7787]], "fractional_sites": [["Mg", 0.0, 0.0, 0.0]]}, "doubts": ["Some of these results are doubtful; see the notes after them."], "by_method": {"r²SCAN": {"resistivity_uohm_cm": {"295 K": 6.09, "373 K": 7.77, "673 K": 14.1}, "at_295_K": {"mean_free_path_nm": 14.9, "current_weighted_mean_free_path_nm": 16.3}, "on_the_0_K_Fermi_surface": {"electron_phonon_coupling": 0.379, "transport_coupling": 0.393, "log_mean_phonon_meV": 10.2, "squared_plasma_energy_eV2": 68.3}}}, "no_result_at_295_K": {"PBEsol": "Its harmonic phonons have imaginary modes, of up to 3.9i meV, beside which the resistivity has no converged value. With any such modes left out, the bulk's mean came to 6.21 µΩ cm at 295 K, which may be far off.", "RPBE": "Its harmonic phonons have imaginary modes, of up to 4.3i meV, beside which the resistivity has no converged value. With any such modes left out, the bulk's mean came to 6.39 µΩ cm at 295 K, which may be far off."}, "no_result_at_373_K": {"PBEsol": "Its harmonic phonons have imaginary modes, of up to 3.9i meV, beside which the resistivity has no converged value. With any such modes left out, the bulk's mean came to 7.9 µΩ cm at 373 K, which may be far off.", "RPBE": "Its harmonic phonons have imaginary modes, of up to 4.3i meV, beside which the resistivity has no converged value. With any such modes left out, the bulk's mean came to 8.13 µΩ cm at 373 K, which may be far off."}, "no_result_at_673_K": {"PBEsol": "Its harmonic phonons have imaginary modes, of up to 3.9i meV, beside which the resistivity has no converged value. With any such modes left out, the bulk's mean came to 14.2 µΩ cm at 673 K, which may be far off.", "RPBE": "Its harmonic phonons have imaginary modes, of up to 4.3i meV, beside which the resistivity has no converged value. With any such modes left out, the bulk's mean came to 14.6 µΩ cm at 673 K, which may be far off."}, "mean_resistivity_at_295_K": {"over_copper's_in_the_same_functional": {"r²SCAN": 3.67}}, "convergence_in_r²SCAN_at_295_K": {"meshes": {"electrons": [25, 25, 25], "phonons": [5, 5, 5], "scattering": [24, 24, 24]}, "compared_with": {"electrons": [35, 35, 35], "phonons": [7, 7, 7], "scattering": [34, 34, 34]}, "largest_change_of_the_resistivity_along_an_axis_percent": -0.8}, "notes_on_the_results": {"doubts": ["In r²SCAN, PBEsol and RPBE the program warned that its phonons hadn't converged with their meshes.", "Its lattice has imaginary harmonic phonons at 295 K in PBEsol and RPBE, of up to 4.3i meV. Whether the real crystal keeps this structure wasn't calculated."]}, "run_times": ["r²SCAN relaxation of the crystal, with a search for lower electronic states, in the DFT code (1 atoms): 12 s on 32 vCPUs (Intel Xeon).", "PBEsol relaxation of the crystal, with a search for lower electronic states, in the DFT code (1 atoms): 12 s on 32 vCPUs (Intel Xeon).", "RPBE relaxation of the crystal, with a search for lower electronic states, in the DFT code (1 atoms): 11 s on 32 vCPUs (Intel Xeon).", "r²SCAN phonons and phonon-limited resistivity, in the DFT code, 2 runs (1 atoms): 145 to 307 s each on 32 vCPUs (Intel Xeon).", "PBEsol phonons and phonon-limited resistivity, in the DFT code, 2 runs (1 atoms): 60 to 72 s each on 32 vCPUs (AMD EPYC 9755, Intel Xeon).", "RPBE phonons and phonon-limited resistivity, in the DFT code, 2 runs (1 atoms): 71 to 73 s each on 32 vCPUs (Intel Xeon).", "r²SCAN phonons and phonon-limited resistivity, in the DFT code (1 atoms): 61 s on one H100."]}